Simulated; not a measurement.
{"material": "amorphous SiO₂/largely crystalline HfO₂ with an oxide layer of 50% Al and 50% Be, at 3.6×10¹⁴ cations/cm²", "family": "thinner and thicker dipole layers between amorphous silica and largely crystalline hafnia", "design": {"dopant": "Be", "codopant": "Al", "share": 50, "cations": 4}, "added_cations_1e14_per_cm2": {"Al": 1.81, "Be": 1.81}, "method": "Learned potentials made this structure. NEP89 quenched the two films, and PET-MAD relaxed them, and then, with every mass set to 25 u, melted the middle of the stack at 5000 K, held it at 3200 K for 4.5 ps, cooled it to 1400 K in 9 ps and then to 100 K, and relaxed it. r²SCAN at 500 eV (PAW, Γ point, dipole correction) then relaxed it for up to 12 steps, towards 0.12 eV/Å. Atoms tagged 0 stayed where the potentials put them, and those tagged 2 moved as one body. The undoped stacks' and crystalline oxides' values were calculated beforehand in the DFT code, with the same PAW files. A threshold shift is the vacuum step of a blank, which is the same stack with a layer of HfO₂, less this stack's. The blank's layer has as many cations as this one. What HSE06 adds to the blank is taken from a blank with eight. No cell was tested for whether bonds still join the silica to the hafnia.", "check_against_measurements": "At this dose the method failed its check. With La, Al and Y, mean shifts from the blank were 0.165 V off, where predicting no shift gives 0.166, though the three came out in the measured order. From the stack with no layer, which wasn't the check's zero, they were 0.05 V off. The measured values were interpolated or scaled from other doses, and the other elements and quantities are unchecked at this one. Measured with Al alone, in other stacks: +40 mV for each 10¹⁴/cm² (Suarez-Segovia et al., IEEE Electron Device Letters), and +0.12 V for 0.56 nm of its oxide (Zheng et al., IEEE Transactions on Electron Devices, 2022). No measured shift was compared for Be.", "limits": "There is no silicon channel, gate metal or fixed charge, and the layer was put at the interface by hand. The potentials have no explicit long-range electrostatics. PET-MAD's energies favour large dipoles more than r²SCAN's do, so it probably exaggerates differences between layers. The slab's free faces can set its gap. The melt's height is fixed by an assumed volume for each oxide, which the added thickness mostly repeats.", "note": "This is one small glass. Its step scatters from glass to glass by 0.6 to 1.2 V, depending on the layer, so only the mean of many is a prediction. A state's shares are as the DFT code divides it among the atoms, and another division would give other shares.", "zero_of_the_shifts": "The blank only adds HfO₂ to HfO₂, which should shift nothing, yet its vacuum step lies 0.21 ± 0.05 V from that of the stack with no layer, for an unknown cause. So the zero of these shifts is unsure by about that much, and those from the blank were mostly more negative than the measured ones.", "threshold_shift_of_all_cells_V": {"mean": 0.135, "standard_error": 0.071, "cells": 126, "mean_from_the_stack_with_no_layer": 0.341}, "r2SCAN": {"vacuum_step_hafnia_less_silica_eV": -2.588, "slab_gap_eV": 3.446, "highest_filled_state_shares": {"O": 0.95, "Si": 0.03, "Hf": 0.0, "Al": 0.0, "Be": 0.01}, "lowest_empty_state_shares": {"O": 0.4, "Si": 0.0, "Hf": 0.6, "Al": 0.0, "Be": 0.0}, "threshold_shift_V": 0.801, "largest_force_left_eV_per_angstrom": 0.072, "dopants": {"Al": {"effective_coordination_number": 3.91, "oxygen_bond_angstrom": 1.769, "share_of_its_oxygens_on_Si": 0.43, "share_of_its_oxygens_on_Hf": 0.71}, "Be": {"effective_coordination_number": 2.85, "oxygen_bond_angstrom": 1.553, "share_of_its_oxygens_on_Si": 0.67, "share_of_its_oxygens_on_Hf": 0.5}}, "Si_O_Si_bridges": 44, "oxygens_on_one_Si": 8, "O_O_bonds": 0}, "structure_from_the_learned_potentials": {"cell_angstrom": [10.5, 10.5, 27.0], "elements": "O O O O O Si Si O Si Si Si Si O O O O O O Si O O O Si O Si Si O Si Si O O O O O O Si O O O O Si O O O O Si Si Si O O O Si Si Si O O O O O O O Si O O O Si O O Si Si O O Hf O O O Hf Hf O O O O Hf O O Hf O O Hf O Hf O O O Hf O O O O O Hf Hf O O O O O O O Hf O O O O O O O Hf Hf Hf Hf O O O O O Hf O O Hf Hf O O Hf Hf O O Hf Hf O Hf Hf O O Al Be O O O Be O Al O", "tags": "000111011101001011000011101100111010001100010100101011000010011110001111122112112121112111222211122221122222211211121122211122222212112112111221111111111", "positions_angstrom": [[0.65, 7.372, 8.534], [7.923, 1.244, 8.762], [8.606, 9.774, 5.749], [9.596, 0.076, 13.48], [1.618, 10.091, 13.255], [7.765, 6.879, 9.923], [7.054, 9.508, 6.192], [6.648, 7.49, 10.926], [7.964, 2.854, 9.18], [5.769, 6.386, 11.786], [3.577, 5.791, 7.124], [4.667, 8.507, 13.5], [9.646, 9.429, 8.057], [1.666, 3.479, 5.197], [9.022, 7.866, 10.043], [0.365, 2.667, 7.295], [10.467, 5.309, 11.482], [4.975, 5.745, 10.47], [6.63, 6.561, 6.927], [2.725, 1.775, 6.819], [2.504, 6.864, 6.525], [7.392, 6.573, 8.372], [0.466, 0.772, 12.998], [0.789, 1.115, 11.413], [5.158, 3.06, 11.009], [6.426, 0.661, 8.5], [5.57, 0.149, 9.8], [9.125, 4.428, 11.26], [10.016, 9.482, 6.489], [9.395, 3.806, 5.424], [9.216, 3.216, 10.14], [8.097, 5.426, 10.502], [4.808, 9.702, 12.421], [0.58, 0.2, 6.306], [4.843, 1.62, 11.676], [1.262, 1.297, 7.308], [8.175, 3.65, 7.738], [7.003, 2.709, 5.498], [6.541, 3.046, 10.076], [3.931, 3.479, 10.007], [0.353, 3.848, 6.149], [1.536, 0.612, 8.737], [5.041, 6.431, 7.216], [3.063, 10.38, 10.645], [3.737, 4.37, 6.378], [1.541, 8.528, 13.623], [5.783, 1.675, 5.807], [3.136, 2.977, 5.813], [8.58, 3.854, 12.633], [4.432, 2.27, 5.08], [0.138, 8.322, 14.49], [7.929, 3.869, 6.151], [3.563, 5.071, 10.002], [1.513, 0.158, 10.295], [6.676, 9.743, 7.765], [6.801, 7.912, 6.022], [5.627, 1.62, 7.442], [6.175, 0.134, 5.366], [5.022, 6.808, 16.325], [0.434, 5.36, 6.765], [0.163, 8.031, 6.072], [10.245, 8.501, 9.245], [0.653, 9.289, 10.31], [5.0, 3.931, 12.372], [3.128, 8.358, 14.335], [0.928, 6.899, 6.978], [2.892, 5.455, 8.556], [7.207, 5.324, 6.04], [4.585, 0.148, 11.102], [1.35, 5.793, 12.146], [2.462, 5.505, 11.05], [1.665, 4.971, 13.478], [10.295, 2.567, 16.578], [1.554, 0.148, 19.907], [10.298, 8.254, 21.917], [6.806, 6.574, 18.166], [6.85, 7.819, 16.24], [3.301, 1.565, 20.39], [5.79, 8.617, 14.67], [10.278, 1.287, 18.212], [6.802, 0.195, 21.862], [1.586, 1.348, 16.399], [10.299, 6.814, 20.393], [1.547, 9.012, 16.45], [3.272, 4.039, 17.96], [8.544, 5.218, 17.748], [5.05, 7.928, 20.103], [1.514, 6.523, 16.28], [1.563, 10.456, 17.805], [4.618, 7.148, 12.656], [5.05, 9.401, 21.492], [8.561, 5.4, 19.908], [3.3, 0.196, 21.863], [8.547, 7.926, 20.106], [3.327, 2.6, 16.531], [3.329, 1.287, 18.261], [6.747, 4.068, 17.803], [6.796, 8.254, 21.92], [5.05, 2.68, 20.1], [6.802, 5.444, 21.862], [5.05, 4.151, 21.49], [1.525, 5.148, 17.774], [10.174, 9.289, 17.995], [10.303, 5.445, 21.867], [3.3, 5.446, 21.865], [3.301, 8.256, 21.918], [8.561, 0.148, 19.908], [1.553, 5.398, 19.908], [10.302, 0.194, 21.865], [10.314, 7.845, 16.559], [10.354, 3.982, 18.039], [8.551, 2.677, 20.105], [3.256, 6.567, 18.22], [8.681, 9.16, 15.845], [0.632, 2.14, 13.884], [1.55, 7.926, 20.106], [8.542, 6.642, 16.258], [3.163, 7.743, 16.492], [3.299, 6.816, 20.392], [6.798, 6.815, 20.393], [1.551, 9.401, 21.492], [4.841, 4.103, 15.966], [1.461, 3.791, 16.01], [1.442, 7.396, 12.491], [5.055, 0.152, 19.907], [10.302, 3.004, 21.914], [8.551, 9.4, 21.492], [6.799, 3.005, 21.916], [1.553, 2.677, 20.103], [1.553, 4.15, 21.492], [8.52, 10.469, 17.695], [3.303, 3.004, 21.917], [6.699, 9.335, 17.532], [5.046, 5.278, 17.712], [6.8, 1.567, 20.392], [10.293, 6.527, 18.219], [8.553, 1.376, 16.25], [8.554, 4.15, 21.492], [5.132, 0.177, 17.842], [6.886, 1.306, 18.261], [6.944, 2.729, 16.285], [10.302, 1.564, 20.39], [5.052, 5.401, 19.906], [8.704, 3.865, 16.192], [1.728, 3.452, 14.206], [7.331, 4.336, 13.285], [6.682, 5.692, 12.922], [3.668, 9.314, 17.623], [5.118, 1.49, 16.312], [9.486, 9.471, 14.474], [6.641, 3.309, 14.38], [4.912, 3.625, 14.096], [3.36, 2.806, 14.419]]}, "structure_after_r2SCAN": {"cell_angstrom": [10.5, 10.5, 27.0], "elements": "O O O O O Si Si O Si Si Si Si O O O O O O Si O O O Si O Si Si O Si Si O O O O O O Si O O O O Si O O O O Si Si Si O O O Si Si Si O O O O O O O Si O O O Si O O Si Si O O Hf O O O Hf Hf O O O O Hf O O Hf O O Hf O Hf O O O Hf O O O O O Hf Hf O O O O O O O Hf O O O O O O O Hf Hf Hf Hf O O O O O Hf O O Hf Hf O O Hf Hf O O Hf Hf O Hf Hf O O Al Be O O O Be O Al O", "tags": "000111011101001011000011101100111010001100010100101011000010011110001111122112112121112111222211122221122222211211121122211122222212112112111221111111111", "positions_angstrom": [[0.65, 7.372, 8.534], [7.923, 1.244, 8.762], [8.606, 9.774, 5.749], [9.553, 0.02, 13.271], [1.594, 10.09, 13.099], [7.796, 6.857, 9.907], [7.054, 9.508, 6.192], [6.696, 7.419, 10.95], [8.01, 2.839, 9.147], [5.819, 6.24, 11.706], [3.577, 5.791, 7.124], [4.686, 8.418, 13.297], [9.646, 9.429, 8.057], [1.666, 3.479, 5.197], [9.039, 7.859, 10.056], [0.365, 2.667, 7.295], [10.58, 5.35, 11.141], [5.063, 5.713, 10.307], [6.63, 6.561, 6.927], [2.725, 1.775, 6.819], [2.504, 6.864, 6.525], [7.392, 6.573, 8.372], [0.414, 0.75, 12.868], [0.771, 1.192, 11.332], [5.202, 3.023, 10.876], [6.426, 0.661, 8.5], [5.549, 0.165, 9.768], [9.246, 4.437, 11.131], [10.016, 9.482, 6.489], [9.395, 3.806, 5.424], [9.285, 3.176, 10.08], [8.131, 5.38, 10.439], [4.851, 9.626, 12.262], [0.58, 0.2, 6.306], [4.872, 1.631, 11.655], [1.262, 1.297, 7.308], [8.175, 3.65, 7.738], [7.003, 2.709, 5.498], [6.615, 3.033, 10.054], [4.025, 3.403, 9.812], [0.353, 3.848, 6.149], [1.536, 0.612, 8.737], [5.041, 6.431, 7.216], [3.045, 10.43, 10.651], [3.737, 4.37, 6.378], [1.569, 8.497, 13.335], [5.783, 1.675, 5.807], [3.136, 2.977, 5.813], [8.826, 3.935, 12.578], [4.432, 2.27, 5.08], [0.145, 8.21, 14.131], [7.929, 3.869, 6.151], [3.654, 4.993, 9.913], [1.502, 0.176, 10.27], [6.676, 9.743, 7.765], [6.801, 7.912, 6.022], [5.627, 1.62, 7.442], [6.175, 0.134, 5.366], [5.071, 6.623, 15.957], [0.434, 5.36, 6.765], [0.163, 8.031, 6.072], [10.246, 8.504, 9.241], [0.641, 9.31, 10.317], [5.001, 4.006, 12.153], [3.134, 8.32, 14.056], [0.928, 6.899, 6.978], [2.892, 5.455, 8.556], [7.207, 5.324, 6.04], [4.578, 0.168, 11.053], [1.402, 5.766, 11.946], [2.639, 5.274, 11.091], [1.477, 4.976, 13.333], [10.36, 2.395, 16.124], [1.622, 0.0, 19.499], [10.366, 8.105, 21.509], [6.869, 6.427, 17.779], [6.907, 7.639, 15.922], [3.369, 1.417, 19.983], [5.76, 8.576, 14.498], [10.351, 1.131, 17.793], [6.871, 0.047, 21.454], [1.686, 1.177, 16.012], [10.367, 6.665, 19.986], [1.592, 8.842, 16.095], [3.351, 3.88, 17.612], [8.621, 5.032, 17.342], [5.118, 7.78, 19.696], [1.581, 6.378, 15.911], [1.628, 10.304, 17.41], [4.654, 7.011, 12.555], [5.119, 9.253, 21.084], [8.63, 5.252, 19.5], [3.368, 0.048, 21.456], [8.615, 7.778, 19.698], [3.384, 2.449, 16.17], [3.405, 1.141, 17.872], [6.813, 3.913, 17.405], [6.865, 8.106, 21.512], [5.118, 2.531, 19.692], [6.87, 5.296, 21.455], [5.119, 4.003, 21.083], [1.584, 4.992, 17.389], [10.222, 9.124, 17.619], [10.371, 5.297, 21.459], [3.369, 5.298, 21.457], [3.369, 8.108, 21.51], [8.63, 0.0, 19.5], [1.621, 5.25, 19.5], [10.371, 0.046, 21.457], [10.366, 7.677, 16.187], [10.401, 3.828, 17.622], [8.619, 2.529, 19.697], [3.316, 6.416, 17.844], [8.693, 8.98, 15.506], [0.553, 2.102, 13.817], [1.618, 7.778, 19.699], [8.607, 6.458, 15.875], [3.228, 7.59, 16.135], [3.367, 6.668, 19.985], [6.866, 6.667, 19.986], [1.619, 9.253, 21.085], [4.887, 3.947, 15.604], [1.567, 3.658, 15.713], [1.562, 7.384, 12.18], [5.123, 0.004, 19.499], [10.37, 2.856, 21.507], [8.619, 9.252, 21.085], [6.867, 2.857, 21.508], [1.621, 2.528, 19.695], [1.621, 4.002, 21.084], [8.583, 10.302, 17.308], [3.371, 2.856, 21.509], [6.761, 9.167, 17.212], [5.103, 5.108, 17.33], [6.868, 1.419, 19.984], [10.357, 6.368, 17.834], [8.627, 1.188, 15.852], [8.622, 4.002, 21.084], [5.196, 0.011, 17.431], [6.944, 1.165, 17.848], [7.027, 2.524, 15.92], [10.37, 1.415, 19.983], [5.12, 5.253, 19.498], [8.753, 3.684, 15.789], [1.739, 3.417, 13.916], [7.484, 4.261, 13.158], [6.749, 5.59, 12.876], [3.716, 9.172, 17.251], [5.168, 1.333, 15.913], [9.462, 9.312, 14.141], [6.691, 3.101, 14.024], [4.961, 3.496, 13.808], [3.358, 2.727, 14.045]]}, "run_times": ["melt and quench of 2 cells with the learned potential PET-MAD, 64 runs (153 atoms): 2,022 to 5,559 s each on 4 vCPUs (AMD EPYC, Intel Xeon).", "r²SCAN relaxation, 128 runs (153 atoms): 87 to 717 s each on 16 vCPUs (AMD EPYC, Intel Xeon).", "HSE06 single point, 4 runs (153 atoms): 352 to 826 s each on 16 vCPUs (AMD EPYC, Intel Xeon)."]}